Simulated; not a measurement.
{"formula": "ZrCo4Ni", "space_group": "F-43m", "property": "orbital make-up of the electronic states", "method": {"name": "r²SCAN, with Löwdin's projections of the states", "program": "our DFT code", "known_error": "In our tests on 61 crystals, our DFT code and VASP agreed within 0.05 eV on a centre and 1 point on a share nine times in ten, but another choice of orbitals often changes a share by 10 to 60% of itself, and typically moves a centre by 0.1 eV, or by 0.3 for an early metal's d and 0.7 for a metal's p."}, "notes": ["Our DFT code projects the states on free atoms' orbitals, made orthogonal by Löwdin's method, and our own script averages over energy, so counts and shares are approximate.", "A shell's centre is the mean energy of the middle 80% of its filled states, over all its element's atoms, and its marks are the means around their 10% and 90% points. Its count includes its share of the bonds, so a formally empty shell has one too.", "Energies are from the Fermi level, and states are counted down to −12 eV, or −17 for Zr 4d. A shell may have gaps between its marks, so its centre is a mean and needn't be a level. Weight in a distant band can pull a mark far out, and the centre too.", "Densities of states are of both spins, and are converged to about 5%, except beside narrow peaks and in dips. Those at the Fermi level are averaged over about 0.1 eV, so beside a steep edge they take in its tail.", "The rest of the states lies in shells that aren't named, such as most elements' outer s, or in no orbital, as between the atoms. Most metals' empty p shells aren't projected on, so their neighbours' counts and shares take in part of that weight.", "The remaining notes are on the crystal's structure and ground state.", "r²SCAN puts the magnetic metals Cr, Fe and Co too low in energy beside many of their compounds, so one that has been made can seem unstable, most of all where that element is among its competing phases.", "r²SCAN can give a metal moments that are too large, or that the real one lacks, and can choose the wrong order."], "structure": {"cell": {"a": 6.703}, "sites": [["Zr", "4a", 0, 0, 0], ["Co", "16e", 0.6242, 0.6242, 0.6242], ["Ni", "4c", 0.25, 0.25, 0.25]], "relaxed_in": "r²SCAN", "starting_structure": "a calculated one from the Alexandria database"}, "values": {"filled_shells": {"Zr 4d": {"electrons_per_atom": 3.3, "centre_eV": -2.86, "lower_mark_eV": -5.2, "upper_mark_eV": -0.6}, "Co 3d": {"electrons_per_atom": 7.8, "centre_eV": -2.94, "lower_mark_eV": -4.8, "upper_mark_eV": -1.0}, "Ni 3d": {"electrons_per_atom": 8.8, "centre_eV": -1.98, "lower_mark_eV": -3.5, "upper_mark_eV": -0.7}}, "states_at_the_fermi_level_per_eV_per_atom": 1.15, "mean_states_per_eV_per_atom_in_ranges_from_the_fermi_level": {"−1.5 to 0 eV": 0.91, "−0.3 to 0 eV": 0.78, "0 to 0.3 eV": 1.59, "0 to 1.5 eV": 0.98}, "shares_at_the_fermi_level_percent": {"Co 3d": 65, "Ni 3d": 18, "Zr 4d": 9, "the rest": 8}, "states_at_the_fermi_level_per_eV_per_atom_of_its_element": {"Zr 4d": 0.6, "Co 3d": 1.13, "Ni 3d": 1.22}}, "ground_state": {"method": "r²SCAN", "program": "our DFT code", "energy_above_hull_meV_per_atom": 93, "magnetic_order": "ferromagnetic"}, "notes_on_the_results": {"notes": ["Within 1.5 eV of the Fermi level the density of states, per eV and atom and averaged over about 0.1 eV, is highest (1.64) at +0.15 eV. It stays above half of that from −0.13 to +0.68 eV. Within 1.5 eV of the Fermi level it is lowest (0.31) at +1.20 eV."]}, "run_times": {"this_property": ["Our DFT code, r²SCAN single point with density of states (6 atoms, 9×9×9 k-mesh, 17×17×17 k-mesh for the density of states, spin-polarised): 1.7 min on 4 vCPUs (Intel Xeon)."]}}